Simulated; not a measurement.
{"material": "amorphous Si₄₃Se₅₇", "nominal_atomic_percent": {"Se": 57.0, "Si": 43.0}, "how_its_cells_were_made": "A learned potential (a NEP) cooled 6 melts of about 100 atoms (starting temperature 1200 K) at 0.7 K/ps, under 0.3 GPa, and another, PET-MAD, annealed them. VASP, in r²SCAN+rVV10 without spin, then relaxed each glass's atoms and volume at 0 K. The melts were cooled under a load, which was chosen to bring six trial glasses near their measured densities. So fast a quench leaves more disorder than a real glass has, and the composition may really crystallise or unmix.", "cells": 6, "density": {"method": "The volume that VASP's r²SCAN+rVV10 gave after the learned potential's quench.", "known_error": "It was about 4% under the measured density in 32 chalcogenide glasses and films.", "g_per_cm3": 3.22}, "thermal_conductivity": {"method": "Calculated by the harmonic theory of Allen and Feldman, in r²SCAN+rVV10 without spin, by our plane-wave PAW DFT code. That relaxed each cell's atoms again at its volume, to 0.003 eV/Å, and found its force constants by perturbation theory, at 300 eV and Γ. They were interpolated to 4×4×4 wavevectors, with the long-ranged forces of the Born charges. A mode's diffusivity sums its couplings to the others by the heat flux, and we gave that sum's delta function a Gaussian's standard deviation of 0.56 to 0.59 meV, which is four spacings of the lower half of the modes. The modes have Bose–Einstein statistics, and the structure is frozen at every temperature. Anharmonicity, the long free paths of sound waves, any electrons' heat and a film's interfaces are left out.", "known_error": "It usually reads low, and it failed its check on changes. For about 35 chalcogenide glasses and films at room temperature, it gave a median of about 0.75 of the measured value, and 0.6 to 1.15 for eight in ten. Most bulk selenides read about 0.7, as did Ge₂Sb₂Te₅, the best-measured film, while one laboratory's films and two Te-rich glasses mostly read high. It followed the changes among bulk Ge–Ga–Se glasses, but among like tellurides it did worse than assuming none. Other temperatures are unchecked, and many such glasses soften or crystallise below 600 K.", "numerical_tests": "In tests on about ten chalcogenide cells, another k-point moved the value at 300 K by up to 4%, and the recommended 500 eV by about 1% at most. Leaving out the Born charges' forces lowered it by 2 to 6%. VASP's force constants, with our own sum, gave 7% more in one cell. Twice the atoms moved GeSe₂'s by −1 ± 3%.", "at_300_k_w_per_m_k": 0.179, "its_standard_error_over_the_cells": 0.006, "by_cell_at_300_k_w_per_m_k": {"1": 0.188, "2": 0.158, "3": 0.179, "4": 0.202, "5": 0.174, "6": 0.172}, "thermal_diffusivity_at_300_k_mm2_per_s": 0.145, "by_temperature_w_per_m_k": {"100 K": 0.138, "150 K": 0.156, "200 K": 0.167, "250 K": 0.174, "300 K": 0.179, "400 K": 0.184, "500 K": 0.187, "600 K": 0.188}}, "minimum_thermal_conductivity": {"method": "Cahill and Pohl's formula, for comparison, with the speeds of sound from Voigt's averages of VASP's r²SCAN+rVV10 elastic constants. For those a learned potential proposed how the ions follow a strain.", "known_error": "It reads high. For about 35 chalcogenides, the value at 300 K was a median 1.3 times the measured one, and 1.1 to 2.1 for eight in ten. Such cells' Young's moduli average about 14% under the measured ones, so the speeds are probably a little low.", "longitudinal_and_transverse_speeds_km_per_s": [2.85, 1.64], "at_300_k_w_per_m_k": 0.35, "at_high_temperature_w_per_m_k": 0.36}, "thermodynamics": {"method": "Our harmonic sums over the same r²SCAN+rVV10 modes of our DFT code, at constant volume.", "known_error": "They weren't checked against measurements. They leave out anharmonicity, expansion, the glass transition and the configurational entropy.", "heat_capacity_j_per_g_k": {"100 K": 0.23, "150 K": 0.294, "200 K": 0.337, "250 K": 0.365, "300 K": 0.383, "400 K": 0.404, "500 K": 0.415, "600 K": 0.422}, "vibrational_entropy_at_300_k_j_per_k_and_mole_of_atoms": 32.3, "zero_point_energy_mev_per_atom": 42.4}, "vibrations": {"method": "Our sums over the same harmonic r²SCAN+rVV10 modes and Allen–Feldman diffusivities of our DFT code, with the cells pooled. A participation ratio is 1 where all atoms share a mode's energy equally.", "known_error": "They weren't checked against measurements. In four cells of various glasses, VASP's wavenumbers agreed within about 5 cm⁻¹ (root mean square). So small a cell describes the lowest band poorly, and overstates a localised mode's participation ratio.", "columns": ["per cent of the modes", "their mean diffusivity in mm²/s", "per cent of the conductivity at 300 K", "their mean participation ratio at Γ", "per cent of the infrared intensity at Γ, by the Born charges of every cell"], "by_wavenumber_per_cm": {"0 to 50": [10.0, 0.37, 28.9, 0.3, 0.2], "50 to 100": [18.4, 0.206, 29.5, 0.34, 0.8], "100 to 150": [17.4, 0.145, 19.3, 0.39, 1.5], "150 to 200": [8.3, 0.072, 4.5, 0.29, 2.8], "200 to 250": [6.6, 0.04, 1.9, 0.17, 3.8], "250 to 300": [3.7, 0.032, 0.8, 0.14, 8.7], "300 to 350": [5.3, 0.033, 1.1, 0.12, 17.0], "350 to 400": [7.6, 0.117, 5.4, 0.17, 37.4], "400 to 450": [10.2, 0.102, 5.8, 0.21, 15.9], "450 to 500": [8.8, 0.053, 2.4, 0.14, 9.5], "500 to 550": [3.5, 0.018, 0.3, 0.07, 2.1], "550 to 600": [0.1, 0.003, 0.0, 0.03, 0.3]}}, "dielectric_response": {"method": "Perturbation theory in r²SCAN+rVV10 by our DFT code, on one shifted k-point, with the ions' part from the harmonic modes at Γ. One soft mode can dominate that part in a cell, so these are medians over every cell.", "known_error": "These weren't checked against measurements, and defect levels in a quenched cell's gap can inflate them. In 99 chalcogenide cells the electronic constant was a median 6% above that of a method in VASP, and the static one 9%. In cell 4, the program warned that the k-points may be too few for this response.", "electronic_dielectric_constant": 5.46, "static_dielectric_constant": 7.06, "mean_born_charges_e": {"Se": -1.22, "Si": 1.62}}, "run_times": ["r²SCAN+rVV10 relaxation, perturbation theory with a field and Allen–Feldman sums in our DFT code, 6 runs (100 atoms): 704 to 977 s each on 16 vCPUs (AMD EPYC)."]}